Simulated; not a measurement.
{"formula": "TaC", "space_group": "Fm-3m", "property": "relaxed structure and ground state", "method": {"name": "PBE", "program": "VASP 6.6.1", "in_general": "The crystal is relaxed with density functional theory in VASP, a plane-wave PAW code, using PBE, a GGA functional, with spin. DFT starts from a learned potential's guess (PET-MAD or PET-OMat) where that lies near the starting structure, and from the starting structure too where the guess goes far. A few collinear magnetic orders are tried wherever a moment survives, and the relaxation keeps the starting symmetry unless such an order lowers it. All this is at 0 K, for perfectly ordered crystals, without zero-point energy, spin–orbit coupling, a Hubbard U or long-range dispersion forces. VASP gives the energies, forces and stresses, and our own optimiser moves the atoms and the cell, with the stress corrected for the finite cutoff."}, "values": {"volume_Å3_per_atom": 11.22, "density_g_per_cm3": 14.28, "formation_energy_eV_per_atom": -0.586, "band_gap_eV": 0.0, "magnetic_order": "none"}, "structure": {"cell": {"a": 4.477}, "sites": [["Ta", "4a", 0, 0, 0], ["C", "4b", 0.5, 0.5, 0.5]], "relaxed_in": "PBE", "starting_structure": "a measured one from the Crystallography Open Database", "before_relaxation": {"space_group": "Fm-3m", "cell": {"a": 4.454}, "sites": [["Ta", "4a", 0, 0, 0], ["C", "4b", 0.5, 0.5, 0.5]]}}, "measured": ["Measured at an unlisted temperature: a = 4.454 Å (Wyckoff, Crystal Structures, volume 1, 1963; COD 9008731). The relaxed volume is 1.6% larger."], "notes_on_the_results": {"notes": ["Relaxed TaC: space group Fm-3m, 2 atoms in the primitive cell, 11.22 Å³ per atom, 14.28 g/cm³", "Neighbours: Ta has 6 C at 2.24 Å and 12 Ta at 3.17 Å [TaC₆ octahedron]. C has 6 Ta at 2.24 Å.", "Formation energy: −0.586 eV per atom, from bcc Ta (space group Im-3m) and graphite (space group P6_3/mmc).", "Magnetism: no moments. No lower state came from starting with parallel spins.", "Band gap (PBE): none, so it is a metal. The density of states at the Fermi level, averaged over about 0.1 eV, is 0.32 per eV per atom."]}, "run_times": {"this_calculation": ["VASP, PBE single point, 3 runs (2 atoms, light settings): from 7 s (12×12×12 k-mesh) to 14 s (6×6×6 k-mesh, spin-polarised) on 16 vCPUs, summing to 31 s.", "The learned potential PET-OMat, finite-difference Hessian to precondition DFT's relaxation, 2 runs (2 atoms): 10 to 11 s each on 4 vCPUs.", "VASP, PBE relaxation, 2 runs (2 atoms, 2 steps): 10 s (13×13×13 k-mesh) and 14 s (17×17×17 k-mesh) on 16 vCPUs (AMD EPYC).", "VASP, PBE single point with band energies (2 atoms, 2,000 k-points, bands at 177 k-points): 12 s on 16 vCPUs (Intel Xeon).", "Together these used 19 vCPU-minutes."]}}